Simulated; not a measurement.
{"series": "Core levels after a step on α-cristobalite SiO₂(101) with 4.9 single silanols per nm²: first AlMe₂(OiPr) monomer binds at O–H and loses Me as CH₄; and in this step O₃ enters a C–H bond of the grafted group's L", "what_changes": "which ligand L reacts", "about": "These values are gathered from the members' own records, and the series may have further members that aren't given here. A pair of members is compared in the methods that have both. The methods disagree on it if two put it in opposite orders, each by more than any stated margin, and it's otherwise too close to tell if one is within that margin. Signs are counted likewise. A percentage is null where the mean size is within the margin. Agreement between methods doesn't show that they're right.", "quantities": [{"quantity": "Al 2p3/2 binding energy from the clean face's vacuum level, in eV", "methods_and_checks": ["Plane-wave PAW DFT in VASP 6.6.1, as the difference of total energies with and without a core hole, corrected on a surface for the hole's periodic images. Each functional takes the same structure, which r²SCAN+rVV10 in our DFT code relaxed, mostly from a learned potential's proposal. Each element's binding energies are tied to one measured line, so the functionals' agreement on their size shows little, and it's their changes between members that test them. The runs have a frozen core, and on our test molecules r²SCAN's 2p shifts of Al, Si, P and S were on average 6 to 7% larger than all-electron PySCF's, by up to 0.6 eV, and some metals' were off by as large a share or more. A small shift whose initial- and final-state parts nearly cancel can be off by a larger one. A member with unlike atoms of an element gives the sort that its note names. Unless the quantity names an element, that atom can be of another element from one member to the next, as the one that binds comes first. Outside metals each face has its own zero, its vacuum level, so a change of binding energy between faces includes that of their potentials, and spectra wouldn't show it as it stands. Members can differ in their site and coverage, and their own records have the known errors."], "members": [{"member": "Me", "note": "2p3/2 of Al in C4H10AlO4, bonded to O and C, and to 2 O of the surface; its sort is unchecked against measurements", "r²SCAN": 79.71, "HSE06": 79.69, "PBEsol": 79.55}, {"member": "OiPr", "note": "2p3/2 of Al in C4H10AlO4, bonded to O and C, and to 2 O of the surface; its own record has a doubt; its sort is unchecked against measurements", "r²SCAN": 79.55, "HSE06": 79.53, "PBEsol": 79.4}], "agreement": {"margin": 0.1, "all methods": {"on_each_member's_sign": {"agree": 2, "disagree": 0}, "on_each_pair's_order": {"agree": 1, "disagree": 0}}, "HSE06 against r²SCAN": {"on_each_member's_sign": {"agree": 2, "disagree": 0}, "on_each_pair's_order": {"agree": 1, "disagree": 0}, "mean_difference": -0.02, "mean_absolute_difference_as_percent_of_the_mean_size": 0.0, "mean_absolute_difference_in_changes_between_members_as_percent_of_their_mean_size": 0.0}, "PBEsol against r²SCAN": {"on_each_member's_sign": {"agree": 2, "disagree": 0}, "on_each_pair's_order": {"agree": 1, "disagree": 0}, "mean_difference": -0.155, "mean_absolute_difference_as_percent_of_the_mean_size": 0.2, "mean_absolute_difference_in_changes_between_members_as_percent_of_their_mean_size": 6.3}}}, {"quantity": "O 1s binding energy from the clean face's vacuum level, in eV", "methods_and_checks": ["Plane-wave PAW DFT in VASP 6.6.1, as the difference of total energies with and without a core hole, corrected on a surface for the hole's periodic images. Each functional takes the same structure, which r²SCAN+rVV10 in our DFT code relaxed, mostly from a learned potential's proposal. Each element's binding energies are tied to one measured line, so the functionals' agreement on their size shows little, and it's their changes between members that test them. The runs have a frozen core, and on our test molecules r²SCAN's 2p shifts of Al, Si, P and S were on average 6 to 7% larger than all-electron PySCF's, by up to 0.6 eV, and some metals' were off by as large a share or more. A small shift whose initial- and final-state parts nearly cancel can be off by a larger one. A member with unlike atoms of an element gives the sort that its note names. Unless the quantity names an element, that atom can be of another element from one member to the next, as the one that binds comes first. Outside metals each face has its own zero, its vacuum level, so a change of binding energy between faces includes that of their potentials, and spectra wouldn't show it as it stands. Members can differ in their site and coverage, and their own records have the known errors."], "members": [{"member": "Me", "note": "1s of O in C4H10AlO4, bonded to H and O; its own record has a doubt; its sort is unchecked against measurements. Its energy was slow to settle, probably as electrons drifted into a level that the hole pulls down, so every functional's value may include some or all of that transfer.", "r²SCAN": 539.33, "HSE06": 539.57, "PBEsol": 539.26}, {"member": "OiPr", "note": "1s of O in C4H10AlO4, bonded to C and Al; its own record has a doubt; its sort is unchecked against measurements", "r²SCAN": 537.03, "HSE06": 537.0, "PBEsol": 537.11}], "agreement": {"margin": 0.1, "all methods": {"on_each_member's_sign": {"agree": 2, "disagree": 0}, "on_each_pair's_order": {"agree": 1, "disagree": 0}}, "HSE06 against r²SCAN": {"on_each_member's_sign": {"agree": 2, "disagree": 0}, "on_each_pair's_order": {"agree": 1, "disagree": 0}, "mean_difference": 0.105, "mean_absolute_difference_as_percent_of_the_mean_size": 0.0, "mean_absolute_difference_in_changes_between_members_as_percent_of_their_mean_size": 11.7}, "PBEsol against r²SCAN": {"on_each_member's_sign": {"agree": 2, "disagree": 0}, "on_each_pair's_order": {"agree": 1, "disagree": 0}, "mean_difference": 0.005, "mean_absolute_difference_as_percent_of_the_mean_size": 0.0, "mean_absolute_difference_in_changes_between_members_as_percent_of_their_mean_size": 6.5}}}, {"quantity": "C 1s binding energy from the clean face's vacuum level, in eV", "methods_and_checks": ["Plane-wave PAW DFT in VASP 6.6.1, as the difference of total energies with and without a core hole, corrected on a surface for the hole's periodic images. Each functional takes the same structure, which r²SCAN+rVV10 in our DFT code relaxed, mostly from a learned potential's proposal. Each element's binding energies are tied to one measured line, so the functionals' agreement on their size shows little, and it's their changes between members that test them. The runs have a frozen core, and on our test molecules r²SCAN's 2p shifts of Al, Si, P and S were on average 6 to 7% larger than all-electron PySCF's, by up to 0.6 eV, and some metals' were off by as large a share or more. A small shift whose initial- and final-state parts nearly cancel can be off by a larger one. A member with unlike atoms of an element gives the sort that its note names. Unless the quantity names an element, that atom can be of another element from one member to the next, as the one that binds comes first. Outside metals each face has its own zero, its vacuum level, so a change of binding energy between faces includes that of their potentials, and spectra wouldn't show it as it stands. Members can differ in their site and coverage, and their own records have the known errors."], "members": [{"member": "Me", "note": "1s of C in C4H10AlO4, bonded to H, O and 2 C; its sort is unchecked against measurements", "r²SCAN": 291.89, "HSE06": 291.93, "PBEsol": 291.9}, {"member": "OiPr", "note": "1s of C in C4H10AlO4, bonded to 2 O and 2 C; its own record has a doubt; its sort is unchecked against measurements", "r²SCAN": 293.29, "HSE06": 293.43, "PBEsol": 293.27}], "agreement": {"margin": 0.1, "all methods": {"on_each_member's_sign": {"agree": 2, "disagree": 0}, "on_each_pair's_order": {"agree": 1, "disagree": 0}}, "HSE06 against r²SCAN": {"on_each_member's_sign": {"agree": 2, "disagree": 0}, "on_each_pair's_order": {"agree": 1, "disagree": 0}, "mean_difference": 0.09, "mean_absolute_difference_as_percent_of_the_mean_size": 0.0, "mean_absolute_difference_in_changes_between_members_as_percent_of_their_mean_size": 7.1}, "PBEsol against r²SCAN": {"on_each_member's_sign": {"agree": 2, "disagree": 0}, "on_each_pair's_order": {"agree": 1, "disagree": 0}, "mean_difference": -0.005, "mean_absolute_difference_as_percent_of_the_mean_size": 0.0, "mean_absolute_difference_in_changes_between_members_as_percent_of_their_mean_size": 2.1}}}, {"quantity": "shift from the substrate's own line, of a surface atom that the species has changed, in eV", "methods_and_checks": ["Plane-wave PAW DFT in VASP 6.6.1, as the difference of total energies with and without a core hole, corrected on a surface for the hole's periodic images. Each functional takes the same structure, which r²SCAN+rVV10 in our DFT code relaxed, mostly from a learned potential's proposal. Each element's binding energies are tied to one measured line, so the functionals' agreement on their size shows little, and it's their changes between members that test them. The runs have a frozen core, and on our test molecules r²SCAN's 2p shifts of Al, Si, P and S were on average 6 to 7% larger than all-electron PySCF's, by up to 0.6 eV, and some metals' were off by as large a share or more. A small shift whose initial- and final-state parts nearly cancel can be off by a larger one. A member with unlike atoms of an element gives the sort that its note names. Unless the quantity names an element, that atom can be of another element from one member to the next, as the one that binds comes first. Outside metals each face has its own zero, its vacuum level, so a change of binding energy between faces includes that of their potentials, and spectra wouldn't show it as it stands. Members can differ in their site and coverage, and their own records have the known errors."], "members": [{"member": "Me", "note": "1s of surface O bonded to Si, and to Al of the species; its sort is unchecked against measurements", "r²SCAN": -1.04, "HSE06": -1.06, "PBEsol": -0.99}, {"member": "OiPr", "note": "1s of surface O bonded to Si, and to Al of the species; its own record has a doubt; its sort is unchecked against measurements", "r²SCAN": -1.24, "HSE06": -1.27, "PBEsol": -1.2}], "agreement": {"margin": 0.1, "all methods": {"on_each_member's_sign": {"agree": 2, "disagree": 0}, "on_each_pair's_order": {"agree": 1, "disagree": 0}}, "HSE06 against r²SCAN": {"on_each_member's_sign": {"agree": 2, "disagree": 0}, "on_each_pair's_order": {"agree": 1, "disagree": 0}, "mean_difference": -0.025, "mean_absolute_difference_as_percent_of_the_mean_size": 2.2, "mean_absolute_difference_in_changes_between_members_as_percent_of_their_mean_size": 5.0}, "PBEsol against r²SCAN": {"on_each_member's_sign": {"agree": 2, "disagree": 0}, "on_each_pair's_order": {"agree": 1, "disagree": 0}, "mean_difference": 0.045, "mean_absolute_difference_as_percent_of_the_mean_size": 3.9, "mean_absolute_difference_in_changes_between_members_as_percent_of_their_mean_size": 5.0}}}]}